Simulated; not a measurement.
{"formula": "HgCdTe2", "space_group": "Pmn2_1", "property": "surface energy and band edges", "of": {"face": "(1 0 0)", "termination": "HgCdTe2, with HgCdTe2 at 2.30 Å beneath it as cut"}, "method": {"name": "r²SCAN+rVV10 on a slab, with HSE06 for the band edges that are marked so", "program": "dft", "known_error": "In our tests on ten faces, ionisation energies were on average 0.4 eV off in HSE06 and 0.8 in r²SCAN, and up to 1.1 and 1.7 too low (MgO), and seven faces' affinities 0.3 and 0.4 eV off on average, and up to 0.9 and 1.2; the surface energy is untested."}, "notes": ["The cut breaks 3.3 Cd–Te (2.82 Å) and 3.3 Hg–Te (2.82 Å) bonds per nm², for the two new faces together.", "The slab is bare and stoichiometric. A learned potential (PET-OMat) chose its cut and starting positions, from which r²SCAN+rVV10 relaxed it, with its middle held. A reconstruction may have been missed.", "The remaining notes are on the crystal's structure and ground state.", "The ground state's two gaps alone don't show whether spin–orbit coupling has inverted the bands.", "With spin–orbit coupling a gap in r²SCAN+rVV10 is usually too narrow, unless the bands are inverted, so it needn't be nearer the real one than the gap without."], "caution": "Some of these results are doubtful; see the notes after them.", "values": {"surface_energy_J_per_m2": 0.28, "ionisation_energy_eV": 5.17, "electron_affinity_eV": 4.86, "ionisation_energy_hse06_eV": 5.39, "electron_affinity_hse06_eV": 4.67, "gap_at_face_eV": 0.31, "tensile_surface_stress_averaged_over_directions_N_per_m": 0.3, "outer_atoms_move_out_from_slab_middle_A": {"Hg": -0.59, "Cd": -0.61, "Te": 0.21}}, "structure": {"cell": {"a": 4.604, "b": 7.965, "c": 7.568}, "sites": [["Hg", "2a", 0, 0.0829, 0], ["Cd", "2a", 0, 0.4177, 0.4997], ["Te", "2a", 0, 0.0841, 0.3739], ["Te", "2a", 0, 0.4173, 0.8729]], "relaxed_in": "r²SCAN+rVV10", "starting_structure": "a calculated one from the Alexandria database", "slab": {"atoms": 40, "thickness_A": 23.0, "surface_cell": {"a": 7.57, "b": 7.97, "gamma": 90.0}}}, "ground_state": {"method": "r²SCAN+rVV10", "program": "dft", "energy_above_hull_meV_per_atom": 9, "magnetic_order": "none"}, "notes_on_the_results": {"notes": ["The values leave out spin–orbit coupling, which takes the crystal's gap from 0.31 to 0.08 eV, and can move both band edges. If it inverts the bands, the real face may have states that cross the gap.", "The remaining notes are on the crystal's structure and ground state.", "In r²SCAN+rVV10, a gap as narrow as this crystal's is often half the real one, or less."]}, "run_times": {"this_property": ["The learned potential PET-OMat, first guess at the structure, which DFT may not use (8 atoms): 13 s on 4 vCPUs (AMD EPYC).", "The learned potential PET-OMat, screening and relaxations of candidate slabs, 4 runs (at most 128 atoms): from 44 s (1 face) to 2.6 min (13 faces) on 16 vCPUs, summing to 4.9 min.", "r²SCAN+rVV10 relaxation in a fixed cell, 8 runs (cell with vacuum): from 29 s (16 atoms, 15 k-points, 5 steps) to 1.8 min (48 atoms, 9 k-points, 7 steps) on 16 vCPUs (AMD EPYC), summing to 8.4 min.", "r²SCAN+rVV10 single point, 13 runs: from 16 s (16 atoms, 80 k-points) to 96 s (48 atoms, 16 k-points, cell with vacuum) on 16 vCPUs (AMD EPYC), summing to 9.5 min.", "r²SCAN+rVV10 single point, 5 runs: from 23 s (8 atoms, 140 k-points) to 61 s (24 atoms, 6 k-points, cell with vacuum) on 4 vCPUs (AMD EPYC), summing to 3.0 min.", "r²SCAN+rVV10 single point with band energies, 4 runs (cell with vacuum): from 72 s (24 atoms, 28 k-points, bands at 22 k-points) to 4.4 min (48 atoms, 16 k-points, bands at 14 k-points) on 16 vCPUs, summing to 9.7 min.", "r²SCAN+rVV10 single point with band energies, 2 runs (8 atoms, bands at 1 k-point): 14 s (54 k-points) and 17 s (72 k-points) on 4 vCPUs (AMD EPYC).", "HSE06 single point (8 atoms, 54 k-points): 23 s on 16 vCPUs (AMD EPYC).", "HSE06 single point, 4 runs (cell with vacuum): from 8.5 min (16 atoms, 12 k-points) to 48 min (32 atoms, 6 k-points) on 16 vCPUs (AMD EPYC), summing to 90 min.", "Together these used 33 vCPU-hours.", "These runs were for 4 cuts of its faces together."]}}